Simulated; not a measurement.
{"step": "Sc(CH3CH(CH2)CH3)Br2* + H* → ScBr2* + CH3CH(CH3)CH3*", "abbreviations": {"CH3CH(CH2)CH3": "isobutyl, C4H9"}, "face": "Al₃Sc(111)", "about": "Part of a network of reactions for the thermal atomic layer deposition of Al3Sc on itself. The slab was cut from the crystal at rev-vdW-DF2's lattice (a = 4.094 Å), and is 7.3 Å thick, with its lowest 50% of atoms held and Al and Sc outermost. In rev-vdW-DF2 it had the lowest surface energy of 9 endings of 5 low-index faces that aren't polar, each in its smallest cell, at chemical potentials midway between those of the film's equilibria with its two neighbouring solids. In rev-vdW-DF2's tests of this slab with Cl, CO and an adatom, a finer k-mesh than the energies' moved an energy of adsorption by up to 0.03 eV (2.3%), a wider cell (where the site was the same) by 0.04 eV (2.8%), and more held layers by 0.11 eV (7.6%), where the percentages are of those energies' mean size.", "method": "Plane-wave PAW DFT in our DFT code. rev-vdW-DF2 made the structures and vibrations, from starts that learned potentials proposed, and r²SCAN+rVV10, optB88-vdW and RPBE are single points on those structures. optB88-vdW is close kin to rev-vdW-DF2, so their agreement shows little, and RPBE has no dispersion, so it binds large fragments too weakly. A star marks what is adsorbed. Each fragment is alone in its cell on a clean face, where a film that grows is crowded and rough. Energies are electronic, with no zero-point energy unless they say so. The slab is Al48Sc16, with its lowest 32 atoms held, in a cell of 1.16 nm² by 27.5 Å, with a dipole correction. Its k-mesh is 2×2 shifted for structures and 3×3 shifted for energies, which are extrapolated from a Gaussian smearing of 0.2 eV. Each energy had a search for lower electronic states. rev-vdW-DF2's also tested for a magnet, and the other methods have spin only where it found one. Wavenumbers are with the slab held still, so by the reduced mass the stretch of a bond to one of its atoms is too low, by up to about half where that atom is much the lighter. Reactants and products are each at their lowest found, and apart, from runs that aren't among those timed here. Atoms count as bonded within 1.22 times the sum of their covalent radii plus 0.1 Å, and hollows of different stacking aren't told apart.", "search": "The learned potential PET-MAD began 18 scans and 40 guesses with the bonds half made, and refined the lowest, which it also tried at 24 other places. Another learned potential climbed from 32 copies of the lowest tops. DFT tried 3 of the lowest paths, and a lower one may exist. Moves between sites and conformers are taken to be faster than the step. One calculator jumped between all these structures, which is the likely cause of any warning on its trajectory's energy.", "known_errors": ["Against 15 barriers of small molecules on Ru, Rh, Ir and NiAl, derived from measurements (three are those of functionals that match molecular beams, one of them RPBE), the mean absolute error was 0.41 eV (46% of the mean size) in rev-vdW-DF2, 0.50 (55%) in r²SCAN+rVV10, 0.35 (39%) in optB88-vdW and 0.16 (18%) in RPBE. On average rev-vdW-DF2 put the 7 from the gas 0.56 eV (77%) too low, the 5 splittings on the surface 0.29 eV (31%) too low and the 3 recombinations 0.28 eV (22%) too high. In rev-vdW-DF2, 29 differences between them of over 0.2 eV (0.87 on average) were 58% off, and 86% had the right sign. So rev-vdW-DF2 missed our pass mark (0.2 eV and 25%, with differences under 50% off and 85% right in sign). RPBE met it. Trends between faces are barely tested. No measured case had a halogen, a precursor or a large ligand, or was on Mo or a silicide.", "In all 26 whole reactions that were checked against tabulated enthalpies (of metal halides, carbonyls and RuO₄), all four methods put the way from the gaseous precursor to the film too far uphill, by a mean 1.6 to 1.9 eV a molecule (47% to 57% of the mean size). Their spread doesn't show this error, and how it's shared among the steps is unknown.", "A random 162 steps were searched again on PET-MAD alone, about three times as hard and from another seed. In rev-vdW-DF2 its top was over 0.1 eV lower (about 14% of a typical barrier) in 24, and that much higher in 11. Only 10 of the lower ones were converged saddles that lead to the products, and those were at most 0.5 eV lower.", "As a test of the program alone, VASP made r²SCAN+rVV10 single points on the same structures for 1099 steps of smaller fragments without spin. Its barriers differed from our DFT code's by a mean 0.004 eV (0.6% of their mean size), and by at most 0.03."], "outcome": "The top is a saddle that was converged on DFT's forces, with a negative curvature along its mode. DFT relaxations from its two sides gave the structures before and after it. Those could stop at 0.05 eV/Å, so either may be a shelf and no true minimum. It's the highest point of a path of several stages, not all of which DFT followed.", "top_above_the_reactants_eV": {"rev-vdW-DF2": 0.73, "r²SCAN+rVV10": 0.78, "optB88-vdW": 0.78, "RPBE": 0.64, "range": "0.14 eV, 19% of their mean size (0.05 eV without RPBE)"}, "reaction_energy_eV": {"rev-vdW-DF2": 0.01, "r²SCAN+rVV10": 0.08, "optB88-vdW": 0.04, "RPBE": -0.36, "range": "0.44 eV, 359% of their mean size (0.07 eV without RPBE)", "signs": "differ, but only by RPBE's"}, "rates": {"about": "By transition-state theory, at kT/h over the highest in free energy of the top and the two sides, with no tunnelling, diffusion or count of equivalent paths. Where two fragments meet, a constant is per site, and is to be multiplied by both coverages. The adsorbate's atoms vibrate harmonically on a rigid slab, with imaginary modes and those under 50 cm⁻¹ raised to that, which understates the entropy of what is loosely bound.", "°C": [200, 300, 400], "forward": {"rev-vdW-DF2_zero_point_change_to_the_top_eV": -0.01, "rev-vdW-DF2_prefactor_over_the_top_at_300_°C_per_s": "1.1e+13", "log10_rate_constant_per_s": {"rev-vdW-DF2": [5.4, 6.7, 7.7], "r²SCAN+rVV10": [4.8, 6.3, 7.3], "optB88-vdW": [4.8, 6.2, 7.3], "RPBE": [6.3, 7.5, 8.4], "range": [1.5, 1.3, 1.1], "range_without_RPBE": [0.6, 0.5, 0.4]}}, "backward": {"rev-vdW-DF2_zero_point_change_to_the_top_eV": -0.17, "rev-vdW-DF2_prefactor_over_the_top_at_300_°C_per_s": "5.0e+11", "log10_rate_constant_per_s": {"rev-vdW-DF2": [5.9, 6.9, 7.6], "r²SCAN+rVV10": [6.0, 7.1, 7.8], "optB88-vdW": [5.5, 6.6, 7.4], "RPBE": [2.8, 4.4, 5.5], "range": [3.2, 2.7, 2.3], "range_without_RPBE": [0.5, 0.5, 0.4]}}}, "in_rev-vdW-DF2": {"apart": {"Sc(CH3CH(CH2)CH3)Br2*": "Sc to 3 Al and 1 Sc; Br to 1 Sc (×2); C to 1 Sc; H to 1 Sc", "H*": "H to 2 Al and 1 Sc", "ScBr2*": "Sc to 3 Al and 2 Sc; Br to 1 Sc (×2)", "CH3CH(CH3)CH3*": "no bond to the slab"}, "along_the_path": {"before": {"eV_against_the_top_on_the_structures_mesh": -0.32, "parting_Sc1–C4_Å": 2.28, "forming_C4–H17_Å": 2.38, "bonded": "Sc to 3 Al and 1 Sc; Br to 1 Sc (×2); C to 1 Sc; H to 1 Al and 1 Sc"}, "top": {"eV_against_the_top_on_the_structures_mesh": 0.0, "parting_Sc1–C4_Å": 2.33, "forming_C4–H17_Å": 1.63, "bonded": "Sc to 3 Al; Br to 1 Sc (×2); H to 1 Al"}, "after": {"eV_against_the_top_on_the_structures_mesh": -0.8, "parting_Sc1–C4_Å": 2.86, "forming_C4–H17_Å": 1.12, "bonded": "Sc to 3 Al; Br to 1 Sc (×2)"}}, "at_the_top": {"bonds_to_the_slab_Å": {"Sc1–Al(s)": [2.84, 2.89, 2.89], "Br2–Sc(s)": [2.75], "Br3–Sc(s)": [2.8], "H17–Al(s)": [1.96]}, "own_bonds_Å": {"Sc1–Br2": 2.71, "Sc1–Br3": 2.65, "Sc1–C4": 2.33, "Sc1–C7": 2.63, "C4–C7": 1.53, "Sc1–H8": 2.2, "C7–C9": 1.53, "C7–C13": 1.54, "Sc1–H17": 1.98}, "bader_charge_e": -0.68, "bader_charges_e": {"Sc1": 1.51, "Br2": -0.7, "Br3": -0.69, "C4": -0.31, "C7": 0.03, "C9": 0.01, "C13": 0.04}, "work_function_eV": {"clean": 4.43, "with_it": 4.02}, "d_band_centre_of_the_bonded_atoms_when_clean_eV": 1.95, "largest_move_of_a_slab_atom_Å": 0.27, "wavenumbers_cm-1": "847i 6 30 35 51 68 77 90 98 107 109 137 164 220 233 245 258 308 370 408 471 550 801 803 896 928 945 992 1058 1118 1155 1174 1253 1294 1351 1358 1380 1403 1420 1433 1447 1451 2620 2901 2921 2938 2974 2978 3005 3015 3018", "structure_Å": "Sc1 0.00 0.00 2.08; Br2 2.37 1.15 2.72; Br3 0.02 -2.56 2.76; C4 -2.07 0.60 2.95; H5 -2.88 1.30 2.69; H6 -2.54 -0.36 3.23; C7 -1.22 1.18 4.09; H8 -0.22 0.64 4.17; C9 -0.90 2.66 3.87; H10 -1.84 3.24 3.88; H11 -0.23 3.04 4.65; H12 -0.42 2.84 2.89; C13 -1.87 0.93 5.46; H14 -2.05 -0.14 5.62; H15 -1.23 1.30 6.27; H16 -2.83 1.45 5.51; H17 -1.85 0.16 1.40; Al(s) 0.04 1.76 -0.22; Al(s) 1.47 -0.83 -0.27; Al(s) -1.43 -0.84 -0.23; Sc(s) 2.90 1.65 0.06; Sc(s) 0.05 -3.28 0.05"}}, "run_times": ["a search for a fragment's poses with the learned potential PET-MAD (80 atoms): 831 s on 16 vCPUs (Intel Xeon).", "a search for a step's saddles with the learned potential PET-MAD (81 atoms): 1,480 s on 16 vCPUs (Intel Xeon).", "rev-vdW-DF2 search for a saddle and its ends in our DFT code, with the learned potential PET-MAD choosing the steps, 2 runs (81 atoms): 574 to 664 s each on 16 vCPUs (AMD EPYC, Intel Xeon).", "rev-vdW-DF2 relaxation of a slab in our DFT code (64 atoms): 17 s on 16 vCPUs (AMD EPYC).", "rev-vdW-DF2 single point on a slab in our DFT code, with a search for lower electronic states, 3 runs (64 to 81 atoms): 16 to 288 s each on 16 vCPUs (AMD EPYC, Intel Xeon).", "r²SCAN+rVV10 single point on a slab in our DFT code, with a search for lower electronic states, 2 runs (64 to 81 atoms): 76 to 87 s each on 16 vCPUs (AMD EPYC).", "optB88-vdW single point on a slab in our DFT code, with a search for lower electronic states, 2 runs (64 to 81 atoms): 23 to 36 s each on 16 vCPUs (AMD EPYC).", "RPBE single point on a slab in our DFT code, with a search for lower electronic states, 2 runs (64 to 81 atoms): 19 to 28 s each on 16 vCPUs (AMD EPYC).", "searches for saddles and their ends with a learned potential, and not DFT (81 atoms): 15 s on one shared H100.", "rev-vdW-DF2 force constants of an adsorbate by finite differences in our DFT code, 3 runs (81 atoms): 356 to 811 s each on 16 vCPUs (AMD EPYC, Intel Xeon)."]}